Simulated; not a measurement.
{"formula": "CaAgAu2Zn4", "space_group": "R-3m", "property": "relaxed structure and formation energy", "method": {"name": "r²SCAN", "program": "dft", "known_error": "On alloys and other crystals with few anions or none in our tests, it missed measured formation enthalpies by 0.05 eV per atom and volumes by 1.5% on average. Its competing phases and elements may have used any of our builds. Put on one zero, their energies agreed within 0.13 meV per atom in nine of ten, but about one magnetic run in fifty ended in another state."}, "notes": ["A learned potential took the relaxation's first steps, and DFT finished it. No distortion of lower symmetry was looked for, except any that an order of spins or orbitals brings, so the crystal may be unstable against one.", "The values with spin–orbit coupling rest on a further run, with no atom moved. All the others leave it out.", "The hull is built from a list of measured and predicted phases of these elements, in the same method. Most of those were relaxed by a learned potential and then loosely by DFT, which in a few left the potential's cell as it was.", "In our tests the cohesive energies of 22 transition metals missed by 0.4 eV per atom on average, and a compound carries its elements' errors in proportion.", "The states at the Fermi level are averaged over about 0.1 eV.", "A label such as Zn1 counts that element's sites, in the structure's order.", "The formation energy is relative to fcc Ca, fcc Ag, fcc Au and hcp Zn.", "Our list of phases has no other structure of this formula, so none was compared."], "values": {"formation_energy_eV_per_atom": -0.269, "energy_above_hull_meV_per_atom": 115, "cohesive_energy_eV_per_atom": 2.48, "band_gap_eV": 0.0, "states_at_fermi_level_per_eV_per_atom": 0.3, "unenhanced_sommerfeld_coefficient_mJ_per_K2_per_mol_of_atoms": 0.72, "density_g_per_cm3": 9.12, "volume_Å3_per_atom": 18.29, "magnetic_order": "none", "formation_energy_with_spin_orbit_eV_per_atom": -0.278, "band_gap_with_spin_orbit_eV": 0.0, "states_at_fermi_level_with_spin_orbit_per_eV_per_atom": 0.31, "dimensions_of_bonding": 3, "is_polar": false, "nearest_neighbours_Å": {"Au–Zn": 2.55, "Ag–Zn": 2.6, "Ca–Zn": 3.13}, "neighbours": {"Ca": "8 Zn (6 at 3.13 and 2 at 3.40 Å) and 6 Au at 3.38 Å", "Ag": "8 Zn (2 at 2.60 and 6 at 2.73 Å) [cube]", "Au": "7 Zn (3 at 2.55, 3 at 2.76 and 1 at 3.25 Å), 3 Ag at 3.34 Å and 3 Ca at 3.38 Å", "Zn1": "3 Ag at 2.73 Å, 4 Au (3 at 2.76 and 1 at 3.25 Å), 6 Zn (3 at 2.95 and 3 at 3.28 Å) and 1 Ca at 3.40 Å", "Zn2": "3 Au at 2.55 Å, 1 Ag at 2.60 Å, 3 Zn at 2.95 Å and 3 Ca at 3.13 Å"}, "lowest_mixture_of_other_formulas": [{"formula": "CaAu2Zn4", "space_group": "P4_2/mnm", "share_of_atoms": 0.875, "formation_energy_eV_per_atom": -0.439, "structure_is_from": "Alexandria"}, {"formula": "Ag", "share_of_atoms": 0.125}], "energy_above_that_mixture_meV_per_atom": 115}, "structure": {"cell": {"a": 4.352, "c": 26.761}, "sites": [["Ca", "3a", 0, 0, 0], ["Ag", "3b", 0, 0, 0.5], ["Au", "6c", 0, 0, 0.2488], ["Zn", "6c", 0, 0, 0.1272], ["Zn", "6c", 0, 0, 0.4028]], "relaxed_in": "r²SCAN", "before_relaxation": {"source": "a calculated one from the Alexandria database", "space_group": "R-3m", "cell": {"a": 4.422, "c": 26.843}, "sites": [["Ca", "3a", 0, 0, 0], ["Ag", "3b", 0, 0, 0.5], ["Au", "6c", 0, 0, 0.2505], ["Zn", "6c", 0, 0, 0.1256], ["Zn", "6c", 0, 0, 0.4009]]}}, "notes_on_the_results": {"notes": ["No lower state came from starting with parallel spins."]}, "run_times": {"relaxation_and_ground_state": ["The learned potential PET-MAD, first guess at the structure, which DFT may not use (8 atoms): 10 s on 4 vCPUs (AMD EPYC).", "r²SCAN single point, 5 runs (8 atoms): from 8 s (256 k-points, light settings) to 17 s (722 k-points) on 4 vCPUs (Intel Xeon), summing to 65 s.", "r²SCAN relaxation, 2 runs (8 atoms): 7 s (338 k-points, 6 steps) and 19 s (722 k-points, 5 steps) on 16 vCPUs (Intel Xeon).", "r²SCAN single point with band energies (8 atoms, 392 k-points, bands at 156 k-points): 12 s on 16 vCPUs (Intel Xeon).", "r²SCAN single point with density of states (8 atoms, 196 k-points, 1,568-point k-mesh for the density of states): 16 s on 4 vCPUs (Intel Xeon).", "r²SCAN+SOC single point with density of states (8 atoms, 196 k-points, 1,568-point k-mesh for the density of states): 24 s on 16 vCPUs (Intel Xeon).", "Together these used 23 vCPU-minutes."]}}